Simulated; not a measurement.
{"material": "amorphous SiO₂/largely crystalline HfO₂ with an oxide layer of 75% Yb and 25% Ba", "family": "dipole layers between amorphous silica and largely crystalline hafnia", "design": {"dopant": "Ba", "codopant": "Yb", "share": 75}, "added_cations_1e14_per_cm2": {"Ba": 1.81, "Yb": 5.44}, "method": "Learned potentials made this structure. NEP89 quenched the two films, and PET-MAD relaxed them, and then, with every mass set to 25 u, melted the middle of the stack at 5000 K, held it at 3200 K for 4.5 ps, cooled it to 1400 K in 9 ps and then to 100 K, and relaxed it. r²SCAN in VASP at 420 eV (PAW, Γ point, dipole correction) then relaxed it for up to 12 steps, towards 0.12 eV/Å. Atoms tagged 0 stayed where the potentials put them, and those tagged 2 moved as one body. A threshold shift is the vacuum step of a blank, which is the same stack with a layer of HfO₂, less this stack's. The learned potential is poor for open 4f shells, so it melted Lu in place of Yb, and only the DFT relaxation tells the two apart. There Yb is trivalent, with its 4f electrons held in the core, so their levels are left out of the gap. Our DFT code has no PAW file of Eu, Gd or Yb with 4f in the core, so VASP calculated these cells. The undoped ones are our DFT code's.", "check_against_measurements": "This method missed its check: for six elements, differences between mean shifts were 0.32 V off, where 0.25 was allowed and predicting no change gives 0.44. That supports a large change's direction, and not its size. The other quantities are unchecked. No measured shift was compared for Ba. No measured shift was compared for Yb.", "limits": "There is no silicon channel, gate metal or fixed charge, and the layer was put at the interface by hand. The potentials have no explicit long-range electrostatics. PET-MAD's energies favour large dipoles more than r²SCAN's do, so it probably exaggerates differences between layers. The slab's free faces can set its gap. The melt's height is fixed by an assumed volume for each oxide, which the added thickness mostly repeats.", "note": "This is one small glass. Its step scatters from glass to glass by 0.6 to 1.2 V, depending on the layer, so only the mean of many is a prediction. A state's shares are of its weight inside VASP's PAW spheres, and another division would give other shares.", "zero_of_the_shifts": "The blank only adds HfO₂ to HfO₂, which should shift nothing, yet its vacuum step lies 0.26 ± 0.05 V from that of the stack with no layer, for an unknown cause. So the zero of these shifts is unsure by about that much, and those from the blank were mostly more negative than the measured ones.", "threshold_shift_of_all_cells_V": {"mean": -0.688, "standard_error": 0.084, "cells": 128, "mean_from_the_stack_with_no_layer": -0.423}, "r2SCAN": {"vacuum_step_hafnia_less_silica_eV": -1.71, "slab_gap_eV": 3.571, "highest_filled_state_shares": {"Si": 0.0, "O": 0.94, "Hf": 0.02, "Yb": 0.04, "Ba": 0.0}, "lowest_empty_state_shares": {"Si": 0.0, "O": 0.15, "Hf": 0.85, "Yb": 0.0, "Ba": 0.0}, "threshold_shift_V": -0.595, "largest_force_left_eV_per_angstrom": 0.127, "dopants": {"Ba": {"effective_coordination_number": 5.77, "oxygen_bond_angstrom": 2.743, "share_of_its_oxygens_on_Si": 0.62, "share_of_its_oxygens_on_Hf": 0.46}, "Yb": {"effective_coordination_number": 5.23, "oxygen_bond_angstrom": 2.185, "share_of_its_oxygens_on_Si": 0.57, "share_of_its_oxygens_on_Hf": 0.57}}, "Si_O_Si_bridges": 38, "oxygens_on_one_Si": 19, "O_O_bonds": 0}, "structure_from_the_learned_potentials": {"cell_angstrom": [10.5, 10.5, 29.0], "elements": "Si O Si Si Si O O Si O O Si O O O O O Si O Si O O O O Si O Si Si O O O O Si O O O Si Si Si O O O Si Si Si Si O Si O O O O O O Si O O Si O O O O O O O O O Si O O Si O O Hf Hf O O O O Hf O Hf O O O O O O O Hf O O O O Hf Hf O O O Hf Hf O O Hf Hf O O O Hf O O O O O O O Hf Hf O Hf O O O O O O O O Hf O Hf O Hf Hf O O Hf O Hf O Hf O Hf Hf O O O O Yb O O O Ba Yb Yb Yb O O Yb O Yb O Ba O", "tags": "0001010000011000011101010110001101000011101101101010110000110100111010112122212111221112112122221221222122112211222122111122111212112112212211111111111111111111111", "positions_angstrom": [[4.517, 4.554, 6.059], [3.075, 4.313, 6.752], [4.161, 9.939, 6.076], [7.638, 0.158, 14.902], [8.043, 7.101, 6.142], [4.266, 0.857, 10.076], [4.951, 3.144, 5.402], [3.866, 0.668, 8.557], [1.1, 3.578, 8.419], [8.564, 9.489, 8.508], [5.426, 1.963, 6.419], [10.063, 10.304, 10.476], [6.139, 0.353, 14.351], [9.339, 2.092, 8.147], [1.422, 2.11, 6.312], [8.844, 5.83, 5.545], [1.598, 0.598, 6.892], [3.08, 8.318, 12.994], [0.582, 9.495, 11.44], [7.572, 1.072, 10.073], [9.036, 8.365, 6.204], [4.744, 3.939, 10.714], [6.899, 2.22, 6.985], [6.383, 6.46, 13.49], [2.257, 0.732, 8.371], [4.981, 5.532, 10.842], [8.462, 10.257, 9.965], [7.51, 6.721, 7.639], [4.508, 1.939, 7.773], [8.569, 0.456, 6.25], [9.723, 3.51, 10.341], [8.234, 8.886, 12.553], [5.689, 4.797, 7.166], [2.481, 8.796, 16.164], [2.621, 10.382, 5.857], [6.006, 6.187, 7.938], [9.541, 4.578, 6.261], [8.461, 1.982, 6.766], [4.793, 1.672, 12.559], [5.7, 6.101, 9.497], [9.875, 8.331, 12.209], [9.264, 9.726, 7.04], [10.23, 6.708, 12.629], [1.913, 7.264, 16.465], [1.624, 3.633, 6.866], [1.274, 10.441, 12.508], [9.461, 4.038, 11.884], [5.227, 0.574, 5.604], [0.346, 3.757, 12.655], [0.638, 4.596, 6.001], [3.588, 6.4, 11.091], [5.017, 7.252, 7.217], [7.382, 5.545, 14.367], [2.538, 7.408, 11.827], [9.304, 4.631, 7.894], [4.519, 5.859, 5.068], [5.155, 7.275, 5.591], [0.322, 10.137, 7.085], [8.261, 1.579, 15.27], [1.32, 6.405, 12.389], [6.736, 7.377, 5.207], [9.523, 4.288, 15.118], [4.384, 8.617, 5.17], [4.37, 9.854, 7.716], [6.03, 5.815, 12.039], [7.771, 9.237, 11.067], [5.114, 1.599, 14.128], [8.979, 3.137, 5.744], [8.164, 3.375, 12.586], [10.008, 3.449, 8.779], [5.682, 3.049, 14.622], [8.513, 10.036, 13.636], [3.736, 2.859, 22.412], [2.134, 6.487, 19.841], [8.98, 1.448, 21.927], [3.738, 1.486, 23.886], [1.989, 3.977, 22.11], [3.719, 2.552, 20.274], [0.238, 2.862, 22.407], [3.675, 3.663, 16.756], [5.321, 1.208, 19.775], [0.257, 7.395, 20.146], [5.485, 1.448, 21.926], [3.734, 6.746, 23.857], [5.549, 10.335, 18.321], [0.305, 0.111, 19.509], [0.277, 2.659, 20.244], [1.992, 9.233, 22.098], [5.547, 6.497, 19.743], [7.463, 4.32, 16.625], [7.237, 4.307, 23.93], [2.528, 7.192, 18.003], [3.733, 4.304, 23.932], [0.24, 8.117, 22.378], [5.485, 5.455, 23.496], [8.985, 3.974, 22.115], [5.466, 7.733, 18.112], [3.743, 9.543, 23.916], [8.99, 0.192, 23.504], [9.082, 1.281, 19.841], [5.485, 3.974, 22.12], [0.239, 4.307, 23.925], [7.24, 8.113, 22.382], [2.329, 2.295, 15.931], [0.236, 6.746, 23.85], [5.482, 6.702, 21.904], [1.815, 4.695, 18.96], [8.886, 6.681, 19.637], [5.494, 9.231, 22.101], [1.989, 6.706, 21.9], [1.974, 2.05, 18.067], [0.312, 7.231, 16.576], [7.234, 1.489, 23.888], [0.241, 9.544, 23.916], [0.239, 1.488, 23.877], [7.82, 3.49, 14.68], [3.741, 8.114, 22.38], [7.234, 6.747, 23.859], [3.822, 3.916, 18.704], [3.727, 7.887, 20.213], [3.86, 5.376, 20.18], [8.985, 2.528, 18.276], [8.981, 6.703, 21.901], [7.244, 9.544, 23.921], [0.933, 3.674, 16.381], [7.34, 5.304, 19.886], [7.219, 2.299, 20.255], [1.988, 5.455, 23.489], [9.539, 5.187, 18.38], [7.234, 2.86, 22.413], [5.441, 5.069, 18.289], [7.067, 9.007, 18.025], [8.986, 5.454, 23.491], [8.398, 7.477, 17.828], [7.207, 7.908, 20.177], [5.492, 0.192, 23.505], [1.993, 1.45, 21.925], [7.167, 3.81, 18.47], [8.989, 9.232, 22.099], [1.992, 0.192, 23.502], [3.501, 0.061, 19.732], [0.264, 3.623, 18.23], [1.889, 1.196, 19.865], [2.702, 3.536, 14.263], [1.236, 0.724, 15.418], [7.285, 7.807, 13.204], [5.494, 2.586, 18.401], [4.26, 4.826, 15.123], [2.477, 6.095, 15.507], [5.057, 6.61, 14.345], [3.796, 1.07, 14.942], [2.367, 2.498, 11.644], [2.535, 9.911, 14.282], [5.831, 2.062, 10.792], [3.802, 8.995, 18.296], [10.026, 6.64, 14.192], [7.674, 9.608, 16.151], [0.944, 4.814, 14.479], [9.324, 5.703, 11.751], [8.898, 6.091, 16.088], [8.198, 10.277, 19.002], [10.303, 9.852, 16.974], [1.602, 8.386, 10.815]]}, "structure_after_r2SCAN": {"cell_angstrom": [10.5, 10.5, 29.0], "elements": "Si O Si Si Si O O Si O O Si O O O O O Si O Si O O O O Si O Si Si O O O O Si O O O Si Si Si O O O Si Si Si Si O Si O O O O O O Si O O Si O O O O O O O O O Si O O Si O O Hf Hf O O O O Hf O Hf O O O O O O O Hf O O O O Hf Hf O O O Hf Hf O O Hf Hf O O O Hf O O O O O O O Hf Hf O Hf O O O O O O O O Hf O Hf O Hf Hf O O Hf O Hf O Hf O Hf Hf O O O O Yb O O O Ba Yb Yb Yb O O Yb O Yb O Ba O", "tags": "0001010000011000011101010110001101000011101101101010110000110100111010112122212111221112112122221221222122112211222122111122111212112112212211111111111111111111111", "positions_angstrom": [[4.517, 4.554, 6.059], [3.075, 4.313, 6.752], [4.161, 9.939, 6.076], [7.8, -0.129, 14.93], [8.043, 7.101, 6.142], [4.306, 0.813, 10.068], [4.951, 3.144, 5.402], [3.866, 0.668, 8.557], [1.1, 3.578, 8.419], [8.564, 9.489, 8.508], [5.426, 1.963, 6.419], [10.165, 10.114, 10.502], [6.293, 0.047, 14.383], [9.339, 2.092, 8.147], [1.422, 2.11, 6.312], [8.844, 5.83, 5.545], [1.598, 0.598, 6.892], [3.211, 8.082, 12.972], [0.672, 9.284, 11.46], [7.719, 0.974, 10.15], [9.036, 8.365, 6.204], [4.852, 3.799, 10.694], [6.899, 2.22, 6.985], [6.531, 6.231, 13.521], [2.257, 0.732, 8.371], [5.07, 5.392, 10.833], [8.558, 10.135, 10.012], [7.51, 6.721, 7.639], [4.508, 1.939, 7.773], [8.569, 0.456, 6.25], [9.715, 3.426, 10.328], [8.348, 8.668, 12.543], [5.689, 4.797, 7.166], [2.692, 8.436, 16.168], [2.621, 10.382, 5.857], [6.006, 6.187, 7.938], [9.541, 4.578, 6.261], [8.461, 1.982, 6.766], [4.995, 1.42, 12.543], [5.762, 6.034, 9.506], [9.978, 8.116, 12.189], [9.264, 9.726, 7.04], [10.331, 6.507, 12.648], [2.139, 6.887, 16.429], [1.624, 3.633, 6.866], [1.387, 10.189, 12.555], [9.544, 3.852, 11.896], [5.227, 0.574, 5.604], [0.462, 3.544, 12.598], [0.638, 4.596, 6.001], [3.66, 6.214, 11.055], [5.017, 7.252, 7.217], [7.515, 5.263, 14.366], [2.623, 7.211, 11.796], [9.304, 4.631, 7.894], [4.519, 5.859, 5.068], [5.155, 7.275, 5.591], [0.322, 10.137, 7.085], [8.396, 1.308, 15.284], [1.41, 6.213, 12.363], [6.736, 7.377, 5.207], [9.696, 4.014, 15.057], [4.384, 8.617, 5.17], [4.37, 9.854, 7.716], [6.086, 5.632, 12.072], [7.861, 9.085, 11.083], [5.303, 1.31, 14.108], [8.979, 3.137, 5.744], [8.271, 3.141, 12.597], [10.008, 3.449, 8.779], [5.873, 2.756, 14.609], [8.668, 9.783, 13.652], [3.965, 2.344, 22.34], [2.367, 6.056, 19.779], [9.208, 0.933, 21.854], [3.967, 0.971, 23.814], [2.218, 3.461, 22.038], [3.948, 2.102, 20.23], [0.466, 2.347, 22.335], [3.883, 3.385, 16.683], [5.534, 0.779, 19.707], [0.492, 6.966, 20.115], [5.714, 0.933, 21.854], [3.963, 6.231, 23.785], [5.78, 9.89, 18.307], [0.542, -0.238, 19.329], [0.503, 2.223, 20.193], [2.22, 8.718, 22.026], [5.77, 6.039, 19.686], [7.682, 3.983, 16.616], [7.466, 3.792, 23.858], [2.802, 6.726, 17.934], [3.962, 3.789, 23.86], [0.469, 7.601, 22.306], [5.714, 4.939, 23.424], [9.214, 3.458, 22.043], [5.731, 7.294, 18.074], [3.972, 9.027, 23.844], [9.218, -0.323, 23.432], [9.308, 0.873, 19.768], [5.714, 3.459, 22.048], [0.468, 3.792, 23.853], [7.468, 7.598, 22.31], [2.524, 2.015, 15.906], [0.465, 6.231, 23.778], [5.711, 6.186, 21.832], [2.012, 4.284, 18.941], [9.121, 6.255, 19.596], [5.723, 8.716, 22.029], [2.218, 6.191, 21.828], [2.298, 1.776, 18.04], [0.545, 6.833, 16.573], [7.463, 0.973, 23.815], [0.47, 9.029, 23.844], [0.468, 0.972, 23.805], [7.99, 3.207, 14.677], [3.97, 7.599, 22.308], [7.463, 6.232, 23.786], [4.003, 3.476, 18.649], [3.963, 7.43, 20.154], [4.07, 4.928, 20.107], [9.202, 2.142, 18.235], [9.21, 6.188, 21.828], [7.472, 9.028, 23.849], [1.105, 3.34, 16.338], [7.578, 4.87, 19.806], [7.427, 1.866, 20.189], [2.217, 4.939, 23.416], [9.796, 4.81, 18.35], [7.463, 2.345, 22.341], [5.654, 4.604, 18.273], [7.301, 8.597, 18.013], [9.215, 4.939, 23.419], [8.659, 7.112, 17.813], [7.429, 7.443, 20.142], [5.721, -0.323, 23.433], [2.222, 0.935, 21.852], [7.351, 3.38, 18.421], [9.218, 8.716, 22.027], [2.221, -0.323, 23.43], [3.694, -0.364, 19.622], [0.47, 3.246, 18.186], [2.126, 0.803, 19.78], [2.856, 3.238, 14.215], [1.448, 0.414, 15.468], [7.443, 7.556, 13.194], [5.683, 2.138, 18.322], [4.459, 4.532, 15.048], [2.674, 5.772, 15.402], [5.244, 6.404, 14.433], [3.966, 0.803, 14.9], [2.482, 2.204, 11.668], [2.709, 9.629, 14.298], [5.955, 1.944, 10.785], [4.041, 8.546, 18.231], [10.168, 6.428, 14.214], [7.863, 9.294, 16.159], [1.112, 4.523, 14.432], [9.386, 5.512, 11.809], [9.08, 5.775, 16.07], [8.418, 9.838, 19.029], [10.512, 9.428, 16.909], [1.698, 8.204, 10.798]]}, "run_times": ["melt and quench of 2 cells with the learned potential PET-MAD, 64 runs (163 atoms): 3,443 to 9,035 s each on 4 vCPUs (AMD EPYC, Intel Xeon).", "r²SCAN relaxation in VASP, 128 runs (163 atoms): 1,469 to 5,126 s each on 16 vCPUs (AMD EPYC, Intel Xeon).", "HSE06 single point in VASP, 4 runs (163 atoms): 1,320 to 2,649 s each on 16 vCPUs (AMD EPYC, Intel Xeon)."]}